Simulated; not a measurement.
{"formula": "Ni2Te3", "space_group": "R-3m", "property": "electric field gradients and quadrupole couplings", "method": {"name": "r²SCAN+rVV10", "program": "our DFT code", "known_error": "In our tests on 74 crystals, 83 quadrupole couplings of various elements lay typically 10% from the measured ones, and within 25% four times in five, though small ones can be far off."}, "notes": ["The gradients are for atoms at rest. Vzz is the tensor's principal value of largest size. A coupling is the size of eQVzz/h, for the isotope's tabulated quadrupole moment Q (Stone, IAEA, INDC(NDS)-0833, 2021). A site's number counts its element's sites in the structure's order.", "Spin–orbit coupling is left out, which can move the gradients at and beside Te. In our tests it moved some heavy elements' by next to nothing, and Bi's in Bi₂Se₃ by over half."], "caution": "Some of these results are doubtful; see the notes after them.", "structure": {"cell": {"a": 3.834, "c": 50.464}, "sites": [["Ni", "6c", 0, 0, 0.0526], ["Ni", "6c", 0, 0, 0.156], ["Te", "6c", 0, 0, 0.2548], ["Te", "6c", 0, 0, 0.3603], ["Te", "6c", 0, 0, 0.4667]], "relaxed_in": "r²SCAN+rVV10", "starting_structure": "a calculated one, made by putting other elements into a structure from the Materials Project or the Crystallography Open Database and relaxing it with the learned potential PET-OMat"}, "values": {"sites": {"Ni1": {"Vzz_1e21_V_per_m2": 0.92, "asymmetry": 0.0, "Vzz_axis": "along c", "isotope": "61Ni", "quadrupole_coupling_size_MHz": 3.58, "highest_NQR_line_MHz": 1.79}, "Ni2": {"Vzz_1e21_V_per_m2": 0.63, "asymmetry": 0.0, "Vzz_axis": "along c", "isotope": "61Ni", "quadrupole_coupling_size_MHz": 2.46, "highest_NQR_line_MHz": 1.23}, "Te1": {"Vzz_1e21_V_per_m2": 8.7, "asymmetry": 0.0}, "Te2": {"Vzz_1e21_V_per_m2": 11.7, "asymmetry": 0.0}, "Te3": {"Vzz_1e21_V_per_m2": 7.16, "asymmetry": 0.0}}}, "ground_state": {"method": "r²SCAN+rVV10", "program": "our DFT code", "energy_above_hull_meV_per_atom": 31, "magnetic_order": "none"}, "notes_on_the_results": {"notes": ["By Löwdin's projections, Ni1's d orbitals hold 8.83 electrons, and dxy + dx²−y² − (dxz + dyz)/2 − dz² is −0.02, with z along the axis of Vzz; Ni2's d orbitals hold 8.92 electrons, and dxy + dx²−y² − (dxz + dyz)/2 − dz² is −0.08, with z along the axis of Vzz. These counts move charge from anions to cations, so they compare only between sites with like neighbours, and to about 0.03 electron. A positive imbalance makes Vzz more positive, but uneven p orbitals, which aren't counted, often outweigh it.", "The gradient at Ni1 and Ni2 is less sure than the known error says. In our repeats of gradients over 0.3 × 10²¹ V/m² that passed our other checks, our DFT code's and VASP's sizes differed by over a quarter at 17 of 48 sites of Ni and 12 of 44 of Ir, against 4% of all others.", "At Te1, Te2 and Te3, a coarser mesh of k-points may change the gradient by up to a quarter, or by 0.04 × 10²¹ V/m² where it is small."]}, "run_times": {"this_property": ["Our DFT code, r²SCAN+rVV10 single point with electric field gradients, 2 runs (10 atoms): 11 s (1,323 k-points) and 26 s (1,936 k-points) on 16 vCPUs (AMD EPYC).", "Our DFT code, r²SCAN+rVV10 single point (10 atoms, 484 k-points): 15 s on 16 vCPUs (AMD EPYC).", "Together these used 14 vCPU-minutes."]}}